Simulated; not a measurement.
{"material": "amorphous SiO₂/largely crystalline HfO₂ with an oxide layer of 75% Al and 25% Ti", "family": "dipole layers between amorphous silica and largely crystalline hafnia", "design": {"dopant": "Al", "codopant": "Ti", "share": 25}, "added_cations_1e14_per_cm2": {"Al": 5.44, "Ti": 1.81}, "method": "Learned potentials made this structure. NEP89 quenched the two films, and PET-MAD relaxed them, and then, with every mass set to 25 u, melted the middle of the stack at 5000 K, held it at 3200 K for 4.5 ps, cooled it to 1400 K in 9 ps and then to 100 K, and relaxed it. r²SCAN at 500 eV (PAW, Γ point, dipole correction) then relaxed it for up to 12 steps, towards 0.12 eV/Å. Atoms tagged 0 stayed where the potentials put them, and those tagged 2 moved as one body. The undoped stacks' and crystalline oxides' values were calculated beforehand in the DFT code, with the same PAW files. A threshold shift is the vacuum step of a blank, which is the same stack with a layer of HfO₂, less this stack's.", "check_against_measurements": "This method missed its check: for six elements, differences between mean shifts were 0.32 V off, where 0.25 was allowed and predicting no change gives 0.44. That supports a large change's direction, and not its size. The other quantities are unchecked. Measured with Al alone, in other stacks: +40 mV for each 10¹⁴/cm² (Suarez-Segovia et al., IEEE Electron Device Letters), and +0.12 V for 0.56 nm of its oxide (Zheng et al., IEEE Transactions on Electron Devices, 2022). Measured with Ti alone, in other stacks: about +0.25 V for 1 nm of its oxide (Maeng et al., Applied Physics Letters 96, 082905, 2010).", "limits": "There is no silicon channel, gate metal or fixed charge, and the layer was put at the interface by hand. The potentials have no explicit long-range electrostatics. PET-MAD's energies favour large dipoles more than r²SCAN's do, so it probably exaggerates differences between layers. The slab's free faces can set its gap. The melt's height is fixed by an assumed volume for each oxide, which the added thickness mostly repeats.", "note": "This is one small glass. Its step scatters from glass to glass by 0.6 to 1.2 V, depending on the layer, so only the mean of many is a prediction. A state's shares are as the DFT code divides it among the atoms, and another division would give other shares.", "zero_of_the_shifts": "The blank only adds HfO₂ to HfO₂, which should shift nothing, yet its vacuum step lies 0.26 ± 0.05 V from that of the stack with no layer, for an unknown cause. So the zero of these shifts is unsure by about that much, and those from the blank were mostly more negative than the measured ones.", "threshold_shift_of_all_cells_V": {"mean": 0.167, "standard_error": 0.069, "cells": 128, "mean_from_the_stack_with_no_layer": 0.431}, "r2SCAN": {"vacuum_step_hafnia_less_silica_eV": -2.544, "slab_gap_eV": 2.832, "highest_filled_state_shares": {"O": 0.94, "Si": 0.04, "Hf": 0.0, "Ti": 0.0, "Al": 0.01}, "lowest_empty_state_shares": {"O": 0.19, "Si": 0.02, "Hf": 0.01, "Ti": 0.78, "Al": 0.01}, "threshold_shift_V": 1.116, "largest_force_left_eV_per_angstrom": 0.078, "dopants": {"Al": {"effective_coordination_number": 4.31, "oxygen_bond_angstrom": 1.816, "share_of_its_oxygens_on_Si": 0.48, "share_of_its_oxygens_on_Hf": 0.48}, "Ti": {"effective_coordination_number": 3.86, "oxygen_bond_angstrom": 1.864, "share_of_its_oxygens_on_Si": 0.56, "share_of_its_oxygens_on_Hf": 0.22}}, "Si_O_Si_bridges": 40, "oxygens_on_one_Si": 16, "O_O_bonds": 0}, "structure_from_the_learned_potentials": {"cell_angstrom": [10.5, 10.5, 29.0], "elements": "O Si Si Si O O O Si O O O Si Si O Si O Si Si Si O Si O O Si O O O Si Si O O O O O Si O O Si O O Si O O O O Si O O Si O O O O Si O Si O O O Si Si O O Si O O O O O O O O O O O O O O O Hf O O O Hf O O O Hf O O Hf O Hf O O O O Hf O O O Hf O O Hf O O Hf Hf Hf O O O Hf O Hf O O O O O Hf Hf Hf Hf O O O Hf Hf O O Hf O O O Hf Hf Hf O Hf O O O O O O Ti O O O O O O O Al Al O Al O Al Ti O Al Al", "tags": "001111000001101110010001101001100011101001111100110101001111100011011110122121111112121212212111211222211221211221212212121221111222122211212221111111111111111111111", "positions_angstrom": [[3.377, 3.662, 6.151], [4.443, 4.417, 7.135], [7.236, 6.678, 9.315], [5.2, 1.882, 11.93], [8.2, 9.676, 11.802], [1.055, 5.312, 12.894], [4.053, 10.207, 8.6], [3.452, 9.07, 7.597], [10.32, 10.194, 5.965], [0.429, 7.787, 7.248], [9.6, 4.135, 7.463], [0.836, 9.706, 13.713], [4.7, 9.954, 10.079], [0.727, 4.237, 5.508], [2.237, 2.863, 15.942], [4.667, 0.832, 10.853], [2.228, 8.3, 11.308], [1.226, 7.245, 8.597], [0.24, 4.218, 8.581], [3.79, 5.056, 13.535], [5.361, 7.169, 7.08], [0.87, 9.965, 8.42], [9.397, 2.346, 5.474], [8.481, 10.271, 13.266], [0.492, 1.116, 10.447], [4.699, 8.564, 6.693], [6.787, 1.99, 12.112], [9.644, 3.925, 5.876], [10.428, 0.563, 9.095], [8.429, 0.707, 16.092], [8.953, 10.374, 9.434], [4.219, 6.012, 7.012], [7.773, 5.666, 8.107], [6.551, 6.678, 6.088], [1.005, 2.601, 10.834], [4.776, 3.316, 11.256], [10.458, 3.631, 10.044], [0.819, 9.331, 6.92], [2.436, 1.198, 16.021], [2.749, 7.837, 8.435], [1.814, 3.294, 6.354], [8.236, 7.9, 9.706], [1.401, 9.337, 12.246], [1.707, 6.838, 16.514], [0.934, 3.21, 15.13], [2.62, 5.566, 12.474], [6.019, 4.172, 6.743], [0.948, 5.666, 8.693], [7.909, 9.431, 10.224], [6.299, 9.601, 9.999], [9.992, 1.498, 7.842], [9.698, 9.315, 13.878], [1.41, 1.772, 5.944], [3.627, 3.767, 10.216], [2.364, 9.515, 6.469], [7.235, 5.285, 6.598], [2.728, 7.164, 12.346], [2.484, 2.64, 10.205], [1.131, 7.766, 10.184], [10.026, 5.255, 13.445], [7.305, 5.943, 12.351], [4.112, 3.984, 8.66], [5.928, 7.349, 8.607], [10.37, 1.303, 6.26], [6.904, 5.954, 10.751], [0.965, 2.788, 12.371], [1.483, 3.366, 7.952], [8.901, 1.353, 13.429], [3.646, 8.934, 10.79], [9.356, 3.737, 13.623], [2.94, 5.052, 10.951], [8.346, 4.826, 5.481], [10.43, 9.404, 17.517], [3.444, 5.373, 21.708], [10.443, 0.122, 21.705], [5.218, 1.505, 19.901], [6.943, 7.901, 21.518], [4.954, 3.938, 18.984], [6.631, 2.657, 14.75], [3.458, 8.025, 19.343], [7.174, 6.836, 17.937], [1.651, 1.461, 19.844], [6.973, 9.585, 17.879], [10.444, 3.899, 23.094], [0.061, 1.454, 17.902], [8.692, 2.606, 23.465], [8.744, 6.743, 19.924], [1.693, 1.236, 21.988], [1.744, 4.068, 19.69], [5.192, 7.858, 23.474], [3.444, 3.898, 23.091], [8.77, 9.352, 19.599], [5.195, 1.235, 21.988], [7.402, 4.484, 18.535], [5.274, 6.725, 19.843], [10.028, 6.833, 17.749], [3.442, 2.647, 21.505], [8.716, 0.332, 17.93], [5.239, 0.546, 15.968], [1.697, 5.046, 23.525], [3.443, 0.12, 21.702], [8.693, 6.491, 22.005], [1.693, 2.605, 23.459], [2.303, 3.697, 17.358], [1.34, 5.482, 18.043], [8.694, 10.302, 23.522], [10.444, 5.375, 21.713], [6.981, 8.219, 19.398], [10.442, 9.155, 23.101], [10.255, 7.774, 15.798], [5.496, 5.099, 15.976], [5.193, 2.604, 23.46], [10.436, 2.651, 21.507], [0.076, 2.791, 19.414], [5.194, 5.045, 23.524], [10.401, 8.212, 19.344], [10.434, 7.902, 21.519], [8.691, 7.859, 23.48], [6.806, 1.594, 17.89], [6.942, 2.649, 21.506], [7.075, 10.05, 14.157], [8.693, 1.239, 21.991], [6.787, 2.814, 19.416], [5.196, 6.487, 22.002], [6.945, 3.898, 23.093], [5.079, 9.24, 19.49], [3.472, 1.232, 18.199], [3.245, 9.167, 17.48], [5.256, 0.233, 18.067], [3.444, 9.154, 23.097], [6.945, 5.374, 21.71], [1.695, 10.301, 23.519], [1.712, 0.173, 17.964], [5.192, 10.301, 23.52], [1.691, 7.859, 23.472], [8.695, 5.047, 23.526], [5.578, 5.595, 17.969], [3.32, 2.823, 19.403], [6.944, 9.153, 23.1], [1.623, 6.737, 19.657], [1.694, 6.488, 22.002], [6.944, 0.121, 21.705], [3.441, 7.899, 21.517], [10.046, 4.486, 18.405], [8.679, 1.827, 19.723], [3.779, 6.629, 17.814], [10.034, 6.106, 14.824], [5.172, 4.218, 14.485], [8.103, 7.913, 15.627], [4.453, 1.483, 13.329], [6.687, 7.194, 13.215], [4.89, 7.948, 15.522], [8.934, 5.948, 12.434], [1.691, 9.278, 19.494], [1.374, 8.739, 14.92], [3.968, 1.29, 14.973], [8.668, 5.749, 18.428], [3.777, 3.067, 15.299], [0.113, 2.276, 13.798], [6.74, 4.588, 13.132], [7.713, 2.91, 13.301], [6.591, 8.172, 14.762], [0.959, 0.74, 13.986], [3.304, 7.732, 16.349], [6.881, 1.008, 15.362]]}, "structure_after_r2SCAN": {"cell_angstrom": [10.5, 10.5, 29.0], "elements": "O Si Si Si O O O Si O O O Si Si O Si O Si Si Si O Si O O Si O O O Si Si O O O O O Si O O Si O O Si O O O O Si O O Si O O O O Si O Si O O O Si Si O O Si O O O O O O O O O O O O O O O Hf O O O Hf O O O Hf O O Hf O Hf O O O O Hf O O O Hf O O Hf O O Hf Hf Hf O O O Hf O Hf O O O O O Hf Hf Hf Hf O O O Hf Hf O O Hf O O O Hf Hf Hf O Hf O O O O O O Ti O O O O O O O Al Al O Al O Al Ti O Al Al", "tags": "001111000001101110010001101001100011101001111100110101001111100011011110122121111112121212212111211222211221211221212212121221111222122211212221111111111111111111111", "positions_angstrom": [[3.377, 3.662, 6.151], [4.443, 4.417, 7.135], [7.248, 6.693, 9.276], [5.258, 1.94, 11.825], [8.312, 9.657, 11.768], [1.07, 5.387, 12.806], [4.053, 10.207, 8.6], [3.452, 9.07, 7.597], [10.32, 10.194, 5.965], [0.429, 7.787, 7.248], [9.6, 4.135, 7.463], [0.936, 9.828, 13.636], [4.742, 9.998, 10.05], [0.727, 4.237, 5.508], [2.308, 2.987, 15.766], [4.759, 0.942, 10.691], [2.252, 8.383, 11.256], [1.226, 7.245, 8.597], [0.24, 4.218, 8.581], [3.812, 5.179, 13.441], [5.361, 7.169, 7.08], [0.87, 9.965, 8.42], [9.397, 2.346, 5.474], [8.565, 10.343, 13.188], [0.5, 1.129, 10.443], [4.699, 8.564, 6.693], [6.844, 2.082, 11.988], [9.644, 3.925, 5.876], [10.428, 0.563, 9.095], [8.508, 0.844, 15.896], [8.95, 10.389, 9.41], [4.219, 6.012, 7.012], [7.773, 5.666, 8.107], [6.551, 6.678, 6.088], [1.023, 2.617, 10.803], [4.769, 3.398, 11.271], [10.456, 3.635, 10.044], [0.819, 9.331, 6.92], [2.514, 1.324, 15.86], [2.749, 7.837, 8.435], [1.814, 3.294, 6.354], [8.261, 7.903, 9.675], [1.441, 9.462, 12.16], [1.742, 6.912, 16.275], [0.96, 3.33, 15.035], [2.624, 5.659, 12.387], [6.019, 4.172, 6.743], [0.948, 5.666, 8.693], [7.942, 9.426, 10.199], [6.328, 9.59, 10.031], [9.992, 1.498, 7.842], [9.798, 9.408, 13.854], [1.41, 1.772, 5.944], [3.628, 3.811, 10.2], [2.364, 9.515, 6.469], [7.235, 5.285, 6.598], [2.729, 7.257, 12.314], [2.506, 2.665, 10.195], [1.138, 7.803, 10.179], [10.041, 5.342, 13.338], [7.337, 6.026, 12.257], [4.112, 3.984, 8.66], [5.928, 7.349, 8.607], [10.37, 1.303, 6.26], [6.897, 5.964, 10.693], [1.026, 2.858, 12.334], [1.483, 3.366, 7.952], [8.963, 1.433, 13.296], [3.692, 9.012, 10.806], [9.377, 3.826, 13.533], [2.946, 5.127, 10.882], [8.346, 4.826, 5.481], [10.489, 9.586, 17.313], [3.51, 5.609, 21.477], [10.508, 0.358, 21.474], [5.306, 1.724, 19.683], [7.008, 8.136, 21.287], [5.029, 4.13, 18.753], [6.661, 2.75, 14.607], [3.494, 8.219, 19.095], [7.215, 7.038, 17.716], [1.713, 1.682, 19.628], [7.045, 9.79, 17.683], [10.509, 4.135, 22.863], [0.128, 1.645, 17.69], [8.758, 2.841, 23.234], [8.805, 6.94, 19.697], [1.759, 1.472, 21.757], [1.813, 4.277, 19.48], [5.258, 8.094, 23.242], [3.51, 4.134, 22.86], [8.833, 9.552, 19.391], [5.261, 1.471, 21.757], [7.467, 4.7, 18.323], [5.331, 6.931, 19.618], [10.071, 7.034, 17.536], [3.508, 2.882, 21.273], [8.8, 0.524, 17.738], [5.304, 0.659, 15.827], [1.763, 5.281, 23.294], [3.509, 0.356, 21.471], [8.759, 6.727, 21.774], [1.758, 2.841, 23.227], [2.397, 3.82, 17.184], [1.401, 5.652, 17.833], [8.759, 10.538, 23.291], [10.51, 5.611, 21.481], [7.031, 8.416, 19.17], [10.508, 9.391, 22.869], [10.276, 7.919, 15.598], [5.543, 5.246, 15.795], [5.259, 2.84, 23.229], [10.502, 2.886, 21.276], [0.142, 2.995, 19.185], [5.26, 5.28, 23.292], [10.461, 8.411, 19.125], [10.5, 8.138, 21.288], [8.756, 8.095, 23.249], [6.897, 1.803, 17.669], [7.008, 2.884, 21.274], [7.132, 10.158, 14.03], [8.758, 1.474, 21.759], [6.863, 3.034, 19.182], [5.261, 6.723, 21.77], [7.01, 4.133, 22.862], [5.121, 9.432, 19.262], [3.539, 1.381, 18.028], [3.212, 9.298, 17.256], [5.349, 0.45, 17.907], [3.509, 9.389, 22.866], [7.011, 5.609, 21.479], [1.76, 10.536, 23.288], [1.771, 0.343, 17.75], [5.258, 10.536, 23.288], [1.756, 8.095, 23.241], [8.761, 5.282, 23.295], [5.617, 5.8, 17.757], [3.381, 3.025, 19.161], [7.009, 9.389, 22.868], [1.671, 6.943, 19.429], [1.759, 6.724, 21.771], [7.01, 0.356, 21.474], [3.507, 8.134, 21.285], [10.1, 4.686, 18.193], [8.752, 2.037, 19.515], [3.806, 6.803, 17.594], [10.033, 6.217, 14.7], [5.218, 4.358, 14.313], [8.125, 8.038, 15.447], [4.516, 1.438, 13.19], [6.712, 7.293, 13.076], [4.897, 8.089, 15.33], [8.964, 6.03, 12.312], [1.743, 9.486, 19.309], [1.526, 8.855, 14.814], [4.044, 1.386, 14.828], [8.719, 5.958, 18.19], [3.836, 3.163, 15.099], [0.132, 2.374, 13.725], [6.786, 4.682, 13.047], [7.751, 3.002, 13.178], [6.603, 8.298, 14.598], [0.987, 0.853, 13.943], [3.266, 7.906, 16.081], [6.936, 1.116, 15.211]]}, "run_times": ["melt and quench of 2 cells with the learned potential PET-MAD, 64 runs (165 atoms): 2,324 to 6,083 s each on 4 vCPUs (AMD EPYC, Intel Xeon).", "r²SCAN relaxation, 128 runs (165 atoms): 109 to 715 s each on 16 vCPUs (AMD EPYC, Intel Xeon).", "HSE06 single point, 4 runs (165 atoms): 461 to 932 s each on 16 vCPUs (AMD EPYC, Intel Xeon)."]}